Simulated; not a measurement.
{"formula": "VS4", "space_group": "C2/c", "property": "core-level binding energy in X-ray photoemission", "of": {"line": "S 2p3/2"}, "method": {"name": "HSE06 without the valence electrons' spin–orbit coupling, with a core electron taken out of one atom in a supercell of 80 atoms, and the valence electrons relaxed (ΔSCF)", "program": "dft", "known_error": "In our tests without moments, this calculation in HSE06 missed 25 measured lines of B to Ti by 0.45 eV on average, mostly on the low side."}, "notes": ["The spins were started in the crystal's antiferromagnetic order.", "Counted from the valence band's top, an energy tells as much of that top as of the atom's charge, and a spectrum that is counted from the Fermi level would lie higher.", "The sites of S are numbered as the structure lists them, and a value without a site is the mean over its atoms.", "The energies are the calculation's own, with no measured line to set their scale. In the supercell, the DFT code's search for a lower state of the electrons was off. Satellites, vibrations and surfaces are left out.", "The remaining notes are on the crystal's structure and ground state.", "Without a U, the gap in r²SCAN+rVV10 of a compound with moments on an open d shell can be several times too narrow.", "r²SCAN+rVV10 can choose the wrong magnetic order, or give one to a crystal that really has none."], "values": {"binding_energy_from_the_valence_band_top_eV": 161.43, "binding_energy_from_the_valence_band_top_by_site_eV": {"S1": 161.41, "S2": 161.4, "S3": 161.4, "S4": 161.53}, "counted_from": "the valence band's top"}, "structure": {"cell": {"a": 12.807, "b": 10.345, "c": 6.792, "beta": 110.87}, "sites": [["V", "8f", 0.1259, 0.2486, 0.3759], ["S", "8f", 0.0168, 0.3464, 0.0278], ["S", "8f", 0.0318, 0.1509, 0.0422], ["S", "8f", 0.2225, 0.2021, 0.7443], ["S", "8f", 0.247, 0.0687, 0.5467]], "relaxed_in": "r²SCAN+rVV10", "starting_structure": "a measured one from the Crystallography Open Database"}, "ground_state": {"method": "r²SCAN+rVV10", "program": "dft", "energy_above_hull_meV_per_atom": 0, "magnetic_order": "antiferromagnetic"}, "notes_on_the_results": {"notes": ["The same calculation in plain r²SCAN gives a mean of 164.17 eV. Part of that difference is the core's own, and alike in all of the element's crystals.", "The hole leaves the supercell charged. The DFT code adds 0.26 eV for its periodic images, with the electrons' permittivity of 5.5 to 9.6 that it gives in PBEsol+U."]}, "run_times": {"this_property": ["HSE06 single point (40 atoms, 10 k-points, spin-polarised): 82 s on 16 vCPUs (AMD EPYC).", "PBEsol+U DFPT permittivity and Born charges with their ground state (40 atoms, 24 k-points, 96-point k-mesh for the field's response in a reduced basis, spin-polarised): 10 min on 32 vCPUs (AMD EPYC).", "pydefect, image-charge correction: 2 s on 4 vCPUs (Intel Xeon).", "HSE06 ΔSCF core-level binding energy from a ground state and a core-hole run, 4 runs (80 atoms, 5 k-points, spin-polarised): 70 to 94 min each on 32 vCPUs (Intel Xeon), summing to 5.4 h.", "r²SCAN+rVV10 single point (40 atoms, 10 k-points, spin-polarised): 10 s on 16 vCPUs (AMD EPYC).", "r²SCAN single point (40 atoms, 10 k-points, spin-polarised): 8 s on 16 vCPUs (AMD EPYC).", "r²SCAN ΔSCF core-level binding energy from a ground state and a core-hole run, 4 runs (80 atoms, 5 k-points, spin-polarised): 2.5 to 3.8 min each on 16 vCPUs (AMD EPYC), summing to 13 min.", "Together these used 184 vCPU-hours."]}}